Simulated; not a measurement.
{"formula": "BeH2", "space_group": "Ibam", "property": "relaxed structure and ground state", "method": {"name": "PBE", "program": "VASP 6.6.1", "in_general": "The crystal is relaxed with density functional theory in VASP, a plane-wave PAW code, using PBE, a GGA functional, with spin. DFT starts from a learned potential's guess (PET-MAD or PET-OMat) where that lies near the starting structure, and from the starting structure too where the guess goes far. A few collinear magnetic orders are tried wherever a moment survives, and the relaxation keeps the starting symmetry unless such an order lowers it. All this is at 0 K, for perfectly ordered crystals, without zero-point energy, spin–orbit coupling, a Hubbard U or long-range dispersion forces. VASP gives the energies, forces and stresses, and our own optimiser moves the atoms and the cell, with the stress corrected for the finite cutoff."}, "structure": {"cell": {"a": 4.14, "b": 8.973, "c": 7.649}, "sites": [["Be", "4a", 0, 0, 0.25], ["Be", "8j", 0.1188, 0.1679, 0], ["H", "8j", 0.2256, 0.8112, 0], ["H", "16k", 0.2255, 0.0884, 0.1521]], "relaxed_in": "PBE", "starting_structure": "a measured one from the Crystallography Open Database", "before_relaxation": {"space_group": "Ibam", "cell": {"a": 4.16, "b": 9.082, "c": 7.707}, "sites": [["Be", "4a", 0, 0, 0.25], ["Be", "8j", 0.1253, 0.1699, 0], ["H", "8j", 0.2177, 0.8055, 0], ["H", "16k", 0.1949, 0.0895, 0.1515]]}}, "values": {"volume_Å3_per_atom": 7.89, "density_g_per_cm3": 0.77, "formation_energy_eV_per_atom": -0.05, "band_gap_eV": 5.42, "least_direct_gap_eV": 5.42, "magnetic_order": "none"}, "measured": ["Measured at an unlisted temperature: a = 4.160 Å, b = 9.082 Å and c = 7.707 Å (Smith et al., Solid State Communications 67, 491, 1988; COD 1540992). The relaxed volume is 2.4% smaller. In the measured cell, the relaxed fractional coordinates put every atom but H within 0.04 Å of its measured place, and every H within 0.13 Å. A measured place of H is often rough, above all where it was found with X-rays, which hardly see H and put it too near the atom that it is bonded to."], "notes_on_the_results": {"notes": ["Relaxed BeH₂: space group Ibam, 18 atoms in the primitive cell, 7.89 Å³ per atom, 0.77 g/cm³", "Neighbours: Be1 has 4 H at 1.44 Å [BeH₄ tetrahedron, angles 99 to 117°]. Be2 has 4 H (2 at 1.43 and 2 at 1.44 Å) [BeH₄ tetrahedron]. H1 has 2 Be at 1.44 Å (124° apart). H2 has 2 Be at 1.43 and 1.44 Å (120° apart). The shortest Be–Be distance is 2.48 Å.", "Formation energy: −0.050 eV per atom, from hcp Be (space group P6_3/mmc) and H₂ molecules.", "Magnetism: no moments survive from a start with parallel spins.", "Band gap (PBE): 5.42 eV, direct, at the zone-boundary point k = (0, 1, 0). Here k is in the reciprocal axes of the conventional cell."]}, "run_times": {"this_calculation": ["VASP, PBE single point, 2 runs (18 atoms): 16 s (45 k-points, spin-polarised, light settings) and 20 s (144 k-points) on 32 vCPUs.", "The learned potential PET-OMat, finite-difference Hessian to precondition DFT's relaxation (18 atoms): 10 s on 4 vCPUs (AMD EPYC).", "VASP, PBE relaxation (18 atoms, 45 k-points, 3 steps): 29 s on 32 vCPUs (AMD EPYC).", "VASP, PBE single point with band energies (18 atoms, 81 k-points, bands at 102 k-points): 46 s on 32 vCPUs (AMD EPYC).", "Together these used 60 vCPU-minutes."]}}